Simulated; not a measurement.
{"title": "N in place of As, by its depth in GaAs(111)A-2×2", "sort": "surface segregation", "process": "epitaxy on GaAs from the vapour, or its doping, pretreatment or contamination", "equation": "N (deep) + As (shallow) → N (shallow) + As (deep)", "surface": "GaAs(111)A-2×2: one Ga vacancy in each 2×2 unit. It is clean.", "series": [{"series": "surface segregation, as the dopant changes (its sublattice: anion sites; crystal: GaAs; face: (111)A-2×2; cover: none)", "what_changes": "the dopant", "here": "N"}, {"series": "surface segregation, as the face changes (dopant: N; its sublattice: anion sites; crystal: GaAs; cover: none)", "what_changes": "the face", "here": "(111)A-2×2"}], "method": {"slab": "The slab has 10 atomic layers, and was built at the bulk's r²SCAN+rVV10 lattice constants. Its lowest two layers are held, as is the underside's ending of H on three dangling bonds in four. The top's reconstruction and cover were chosen, and weren't tested against others. The dopant was relaxed from the lattice's sites. No other form, such as an interstitial, was searched for. For this record DFT relaxed all but the 33 held atoms of the slab's 126 (Ga₅₇As₅₉NH₉), in a periodic cell of 13.83 by 13.83 Å at 60° (1.66 nm²) that is 27.5 Å high.", "dft": "Plane-wave PAW DFT in our DFT code, with a cutoff of 510 eV (around which the plane waves fade out), a 2×2 mesh of k-points shifted from Γ by 0.5 and 0.5 of a step, Gaussian smearing of 0.02 eV and a dipole correction. Structures were converged on r²SCAN+rVV10's own forces, to 0.03 eV/Å unless a doubt says otherwise, by our optimiser, in which a learned potential only chooses the next point. Each energy is then a single point with a search for lower electronic states, magnetic ones included. The values in HSE06-D3(BJ), rev-vdW-DF2, RPBE and ωB97M-V are such single points on r²SCAN+rVV10's structures, and not those methods' own minima or saddles. RPBE has no dispersion term, so can put a state that dispersion binds, as it does a large adsorbed molecule, far too high.", "search": "Each slab was relaxed by DFT from the built lattice, with no search for rebuilt forms, so a lower form may exist.", "warnings": "The optimiser's points go through the program's interface for dynamics, which can warn of a trajectory's energy whenever the search jumps to an unrelated structure. A real change of electronic state at a given structure shows against its single point, and is then listed as a doubt."}, "known_errors": ["This sort of step missed our check against measurements. Against 6 measured segregation enthalpies on Si(001) and Ge(001), r²SCAN+rVV10 was off by 0.29 eV on average (53% of their mean size), and too low in 4. On the same structures the error was 0.30 eV (53%) in HSE06-D3(BJ), 0.26 eV (47%) in rev-vdW-DF2, 0.28 eV (51%) in RPBE. Of 9 differences over 0.3 eV between those cases, r²SCAN+rVV10 had the right sign in 8, and was off by 0.39 eV (72%) on average. The references are all one laboratory's, from growth that may not have reached equilibrium, and no compound was checked.", "On our structures, mostly of non-metals, VASP's single points repeated 133 of r²SCAN+rVV10's barriers to 0.008 eV on average (1% of their mean size), and 159 reaction energies to 0.012 eV (1%). A finer k-mesh moved such values by under 0.01 eV on average (under 1%), and by 0.17 eV at most.", "Segregation energies can depend more on the k-mesh than that average, where the dopant gives a carrier. A dopant can also give its carrier to the surface's own states, and its energy then needn't have levelled off by the deep reference's layer.", "Energies are electronic ones, extrapolated to no smearing, with no zero-point, thermal or entropy terms and no spin–orbit coupling. They hold for this slab and coverage, and the slab's size wasn't varied for this case."], "values": [{"quantity": "segregation energy to the second atomic layer (a fourfold site)", "definition": "The neutral slab's energy with the N atom there, less that with it in the sixth atomic layer, so it's negative where the shallower site is favoured. There is one N atom to 166 Å² of the face, so neither state is the dilute bulk's. Where a layer has several such sites, the lowest counts.", "eV": {"r²SCAN+rVV10": 0.19, "HSE06-D3(BJ)": 0.12, "rev-vdW-DF2": 0.08, "RPBE": 0.02}, "agreement": "The slab's 3 methods with dispersion agree on the sign, and span 0.11 eV, or 58% of r²SCAN+rVV10's value."}, {"quantity": "segregation energy to the second atomic layer (a threefold site)", "definition": "As for the value before, at this site.", "eV": {"r²SCAN+rVV10": -0.33, "HSE06-D3(BJ)": -0.4, "rev-vdW-DF2": -0.05, "RPBE": -0.16, "ωB97M-V": -0.36}, "agreement": "The slab's 4 methods with dispersion agree on the sign, and span 0.35 eV, or 106% of r²SCAN+rVV10's value. RPBE, without dispersion, has the same sign as r²SCAN+rVV10."}, {"quantity": "segregation energy to the fourth atomic layer", "definition": "As for the value before, at this site.", "eV": {"r²SCAN+rVV10": 0.15, "HSE06-D3(BJ)": 0.15, "rev-vdW-DF2": 0.16, "RPBE": 0.15}, "agreement": "The slab's 3 methods with dispersion agree on the sign, and span 0.01 eV, or 7% of r²SCAN+rVV10's value. RPBE, without dispersion, has the same sign as r²SCAN+rVV10."}], "states": {"about": "All of these are r²SCAN+rVV10's, unless a key names another method. An atom's number is its place in the cell, and a bonded neighbour is any atom within about 1.3 times the sum of the covalent radii, which at a saddle can be a mere contact. A slab's gap and edges are those of the whole thin slab at its k-points, surface states and underside included, so they aren't the material's own. Those points omit Γ, so they can overstate even the slab's gap, and serve only to compare states. The dipole is the whole cell's, and is positive where its positive end is on top.", "each": [{"state": "N in the second atomic layer (a fourfold site)", "formula": "Ga₅₇As₅₉NH₉", "forms_relaxed_by_dft": 1, "bonded_neighbours_Å": {"N14": "Ga5 2.05, Ga4 2.05, Ga2 2.05, Ga26 2.06"}, "bader_charges_e": {"N14": -1.53}, "gap_eV": {"r²SCAN+rVV10": 1.04, "HSE06-D3(BJ)": 1.36}, "band_edges_from_the_vacuum_eV": {"r²SCAN+rVV10": {"highest_filled": -4.49, "lowest_empty": -3.45}, "HSE06-D3(BJ)": {"highest_filled": -4.59, "lowest_empty": -3.23}}, "dipole_e_Å": 0.06, "positions_Å": "Ga2 5.91 2.24 20.52; Ga4 8.94 3.99 20.52; Ga5 5.91 5.75 20.52; N14 6.92 4.00 20.18; Ga26 6.92 3.99 18.13"}, {"state": "N in the second atomic layer (a threefold site)", "formula": "Ga₅₇As₅₉NH₉", "forms_relaxed_by_dft": 1, "bonded_neighbours_Å": {"N13": "Ga4 1.87, Ga3 1.87, Ga25 1.93"}, "bader_charges_e": {"N13": -1.52}, "gap_eV": {"r²SCAN+rVV10": 1.28, "HSE06-D3(BJ)": 1.65}, "band_edges_from_the_vacuum_eV": {"r²SCAN+rVV10": {"highest_filled": -4.54, "lowest_empty": -3.26}, "HSE06-D3(BJ)": {"highest_filled": -4.66, "lowest_empty": -3.02}}, "dipole_e_Å": 0.06, "positions_Å": "Ga3 12.34 2.20 20.53; Ga4 9.57 3.80 20.53; N13 10.52 2.26 20.10; Ga25 10.38 2.00 18.19"}, {"state": "N in the fourth atomic layer", "formula": "Ga₅₇As₅₉NH₉", "forms_relaxed_by_dft": 2, "bonded_neighbours_Å": {"N37": "Ga49 2.04, Ga26 2.04, Ga23 2.07, Ga25 2.07"}, "bader_charges_e": {"N37": -1.51}, "gap_eV": {"r²SCAN+rVV10": 1.09, "HSE06-D3(BJ)": 1.48}, "band_edges_from_the_vacuum_eV": {"r²SCAN+rVV10": {"highest_filled": -4.57, "lowest_empty": -3.48}, "HSE06-D3(BJ)": {"highest_filled": -4.69, "lowest_empty": -3.21}}, "dipole_e_Å": 0.03, "positions_Å": "Ga23 7.10 0.32 17.96; Ga25 10.01 1.99 17.96; Ga26 7.10 3.68 17.89; N37 8.07 2.00 17.24; Ga49 8.07 2.00 15.20"}, {"state": "N in the sixth atomic layer", "formula": "Ga₅₇As₅₉NH₉", "forms_relaxed_by_dft": 2, "bonded_neighbours_Å": {"N59": "Ga71 2.04, Ga49 2.05, Ga47 2.05, Ga57 2.05"}, "bader_charges_e": {"N59": -1.51}, "gap_eV": {"r²SCAN+rVV10": 1.36, "HSE06-D3(BJ)": 1.71}, "band_edges_from_the_vacuum_eV": {"r²SCAN+rVV10": {"highest_filled": -4.58, "lowest_empty": -3.22}, "HSE06-D3(BJ)": {"highest_filled": -4.69, "lowest_empty": -2.98}}, "dipole_e_Å": 0.03, "positions_Å": "Ga47 11.17 0.00 14.69; Ga49 8.25 1.69 14.69; Ga57 8.25 -1.69 14.69; N59 9.22 0.00 14.03; Ga71 9.22 0.00 11.99"}]}, "run_times": ["r²SCAN+rVV10 relaxation in our DFT code, with the learned potential PET-MAD choosing the steps, 6 runs (126 atoms): 280 to 1,007 s each on 16 vCPUs (AMD EPYC, Intel Xeon).", "r²SCAN+rVV10 single point in our DFT code, with a search for lower electronic states, 6 runs (126 atoms): 364 to 678 s each on 16 vCPUs (AMD EPYC, AMD EPYC 9755, Intel Xeon).", "rev-vdW-DF2 single point in our DFT code, with a search for lower electronic states, 4 runs (126 atoms): 434 to 537 s each on 16 vCPUs (AMD EPYC, AMD EPYC 9755, Intel Xeon).", "RPBE single point in our DFT code, with a search for lower electronic states, 4 runs (126 atoms): 371 to 735 s each on 16 vCPUs (AMD EPYC, AMD EPYC 9755).", "HSE06-D3(BJ) single point in our DFT code, with a search for lower electronic states, 4 runs (126 atoms): 42 to 48 s each on one H100.", "ωB97M-V single point in our DFT code, with a search for lower electronic states, 2 runs (126 atoms): 125 to 131 s each on one H100."]}